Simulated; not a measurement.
{"what": "the Zr 3d and O 1s XPS lines at a defect", "defect": "a vacancy of O", "place": "4.1 Å into the amorphous ZrO₂ from interface 2, amorphous ZrO₂ over amorphous Al₂O₃", "stack": "amorphous ZrO₂ on amorphous Al₂O₃", "series": ["XPS lines: the O vacancy in a stack of amorphous ZrO₂ on amorphous Al₂O₃, by its depth at interface 2, amorphous ZrO₂ over amorphous Al₂O₃"], "model": "The clean cell has 250 atoms and is 11.0 × 11.0 Å in the plane. It repeats 12 Å of amorphous ZrO₂ and 11 Å of amorphous Al₂O₃, with no vacuum. The periodic stack has 12 Å of amorphous ZrO₂ and 11 Å of amorphous Al₂O₃, with two abrupt interfaces and no hydrogen. Both glasses were melted and quenched together, with walls to keep their cations from mixing, on the learned potential NEP89, and then annealed on the learned potential PET-MAD, while a restraint kept the layers from polarising along the normal. This one was chosen from 8 that r²SCAN relaxed, by their energies, gaps, built-in fields and odd coordinations. It was made with Hf, of which Zr then replaced all. r²SCAN aged it by keeping whichever of 294 local disturbances lowered it, and relaxed its atoms and its period at a fixed area. The glass rearranged a little on that replacement, with atoms moving by up to 1.3 Å. It is one model of many possible local structures.", "method": "XPS binding energies by ΔSCF in VASP 6.6.1, with plane waves to 420 eV and PAW potentials, in the screened hybrid HSE06, the meta-GGA r²SCAN and the GGA PBEsol, each self-consistent. A binding energy is the total energy with one core electron taken from one atom, less the ground state's, with the atoms held. The valence electrons relax about the hole. The hole is spherical and has no spin, and the other core electrons are frozen, so there are no multiplets, spin–orbit splittings, satellites or widths. The structures were relaxed beforehand in our DFT code's HSE06. The runs have the one k-point (¼, ¼, ¼). The electron leaves the cell, and the hole's periodic images are removed by this study's own solution of Komsa and Pasquarello's model, with the layers' calculated optical permittivities. That leaves a lone hole at its nearest interface, with the thick layer on each side going on for ever, and with any layer of under 8.5 Å between them as it is. No layer has free carriers. The defect has the lowest form that a search found near its site, from starts that were built by rule or proposed by learned potentials. It's named as it was built, and its bonds show what it became. Only a few of the added and near atoms have a hole. Most near ones were picked for a bond to an added atom or for the largest change of their potential in our DFT code, so they aren't typical. Each charge has the spin that a search for lower electronic states found in our DFT code, and keeps it with the hole. Of the charges that stayed at the defect, those given are up to three that HSE06 has lowest as the Fermi level crosses the gap of amorphous ZrO₂, with the one at its top, and the neutral one of a bare O vacancy. None under −4 was tried, and those over +4 only for some impurities and added protons. The defect's own images are removed by that model too, with static permittivities, and its cell is lined up with the clean stack at the far atoms. The PAW files are Al_GW, O and Zr_sv. VASP's warning from BRMIX comes once, as a charged cell's run starts from neutral atoms' densities, and is harmless there. Where mixing didn't settle, a run went on by direct minimisation, and any error from FEXCP is that first try's.", "known_errors": "Against measurements, this study's HSE06 values (r²SCAN's at metals) were off on average by 0.32 eV (28.4%) in 55 shifts of atoms at interfaces or defects (with the right sign in 50 of the 51 of 0.3 eV or more), 0.33 eV (12.1%) in 16 shifts between layers (with the right sign in 16 of the 16 of 0.3 eV or more) and 0.42 eV (42% of a typical shift of 1 eV) in 38 lines counted from another element's or from a metal's Fermi level. Our marks are 25% with nine right signs in ten for each of the first two groups, and 0.5 eV for the third. By those, the first misses. Without GeO₂'s values, whose miss led us to change Ge's PAW file, the first group was 0.29 eV (26.6%) off, and the first misses. 49 more measured values have no calculated one. A measured peak's assignment to a bonding is itself often inferred, and some were measured on another shell, as Ga's and Ge's 3d. Of the shifts in the first two groups, O's 12 were 0.50 eV (32.1%) off. As a test of the frozen core, HSE06's shifts between gas molecules were set against all-electron ΔSCF in PySCF: Zr 3d was, in one shift, 0.09 eV (4%) too large; O 1s was, on average over 15 shifts, 0.02 eV (1%) off. In r²SCAN, a cell of twice the area moved six shifts in three clean stacks by up to 0.04 eV (4% of a shift of 1 eV), and a 4 × 4 mesh of k-points by up to 0.01. A shift between two layers includes this model's interface dipole. Its error can only be judged from the band offsets, which have the functional's own error too. Over this study's defects the size checks average 0.02, 0.03 and 0.07 eV at charges 0, ±1 and ±2 (about 9, 3 and 6% of the initial-state changes), though far-reaching forms have none. At ±3 and ±4, where few have one, the correction for the defect's images averages 0.4 eV (25%). No higher charge has one, so those are the least sure. ", "notes": ["With the defect in charge +2, 10 bonds beyond the defect's own atoms have formed or broken, so the changes include a rearrangement of the stack.", "With the defect in charge 0, 6 bonds beyond the defect's own atoms have formed or broken, so the changes include a rearrangement of the stack.", "No value is given where a run didn't converge or gave no result. That is so in HSE06 for Zr32 in charge 0."], "conventions": "A shift is positive where the binding energy is higher, and counts from a layer's mean line in the clean stack: Zr 3d and O 1s from that of the amorphous ZrO₂. A mean line is that of the layer's regular inner atoms, with their mean initial state and the mean screening of up to three of them. A shift's initial-state part is that of the core's Kohn–Sham level in the ground state, and its final-state part is the rest, which comes from how the hole is screened. Each binding energy is calculated as a difference from the same line in a gas, and put on an absolute scale by the measured O 1s at 539.9 eV in H₂O (as given in Huang, J. Chem. Theory Comput., 20, 7990, 2024). A shift uses no measured value. The valence edge of amorphous ZrO₂ is its bulk's, at the layer's middle in the clean stack, in each functional's own bands, and a crystal's includes spin–orbit coupling. Its distance from this cell's last filled level is our DFT code's, with r²SCAN's for PBEsol. A measurement from the Fermi level is higher by that level's height over the edge. An IAO charge is an atom's charge in our DFT code's intrinsic atomic orbitals, in HSE06, without the hole. Atoms keep their numbers in the clean stack. A depth counts from the plane that divides two layers, which an interface's own atoms can lie on either side of. Interface 1 is amorphous ZrO₂ under amorphous Al₂O₃. Interface 2 is amorphous ZrO₂ over amorphous Al₂O₃. Added atoms follow the last. A change is an atom's binding energy with the defect, less its own in the clean stack. Places in Å count from the defect's centre, with z across the layers. In the model of the images the defect is three Gaussian charges of either sign, at that centre and 4 Å above and below it, which add up to its own and are fitted to the far atoms' levels. A size check is what a cell of twice the area, relaxed again, would add to a line's initial-state part, going by the potential at that atom in our DFT code's HSE06. The values don't include it.", "mean_lines_of_the_clean_stack": [{"line": "Zr 3d", "layer": "amorphous ZrO₂", "inner_atoms": 21, "of_which_a_hole_counts_in_the_mean": 3, "shift_eV": "the zero", "Zr 3d binding energy from the valence edge of amorphous ZrO₂, less that of gaseous ZrF₄ from the vacuum, eV": {"HSE06": -11.94, "r²SCAN": -11.14, "PBEsol": -10.84}, "standard_deviation_of_their_initial_state_shifts_in_PBEsol_eV": 0.17, "slope_of_the_layer's_initial_state_shifts_along_z_in_PBEsol_eV_per_nm": -0.05, "part of the line that is screening by the other layers, in the continuum model, eV": 0.04}, {"line": "O 1s", "layer": "amorphous ZrO₂", "inner_atoms": 39, "of_which_a_hole_counts_in_the_mean": 3, "shift_eV": "the zero", "O 1s binding energy from the valence edge of amorphous ZrO₂, eV": {"HSE06": 527.23, "r²SCAN": 527.95, "PBEsol": 528.38}, "standard_deviation_of_their_initial_state_shifts_in_PBEsol_eV": 0.19, "slope_of_the_layer's_initial_state_shifts_along_z_in_PBEsol_eV_per_nm": -0.05, "part of the line that is screening by the other layers, in the continuum model, eV": 0.04}, {"line": "O 1s", "layer": "amorphous Al₂O₃", "inner_atoms": 39, "of_which_a_hole_counts_in_the_mean": 3, "shift_eV": {"HSE06": 0.86, "r²SCAN": 0.94, "PBEsol": 0.85}, "O 1s binding energy from the valence edge of amorphous ZrO₂, eV": {"HSE06": 528.09, "r²SCAN": 528.88, "PBEsol": 529.23}, "standard_deviation_of_their_initial_state_shifts_in_PBEsol_eV": 0.44, "slope_of_the_layer's_initial_state_shifts_along_z_in_PBEsol_eV_per_nm": -0.32, "part of the line that is screening by the other layers, in the continuum model, eV": -0.08}], "the_same_atoms_in_the_clean_stack": [{"atom": "Zr1", "place": "3.6 Å into the amorphous ZrO₂ from interface 2", "bonds_angstrom": {"O57": 2.033, "O105": 2.049, "O97": 2.11, "O102": 2.187, "O114": 2.205, "O42": 2.24, "O43": 2.44}, "iao_charge": 1.59, "Zr 3d shift, eV": {"HSE06": -0.03, "r²SCAN": -0.03, "PBEsol": -0.02}, "parts_of_PBEsol's_shift_eV": {"initial_state": -0.01, "final_state": -0.01}}, {"atom": "O53", "place": "3.2 Å into the amorphous ZrO₂ from interface 1", "bonds_angstrom": {"Zr12": 2.084, "Zr27": 2.091, "Zr4": 2.306}, "bond_angles_degrees": [104, 110, 145], "iao_charge": -0.8, "O 1s shift, eV": {"HSE06": -0.29, "r²SCAN": -0.28, "PBEsol": -0.26}, "parts_of_PBEsol's_shift_eV": {"initial_state": -0.21, "final_state": -0.05}}, {"atom": "Zr32", "place": "0.4 Å into the amorphous ZrO₂ from interface 2", "bonds_angstrom": {"O42": 1.978, "O108": 2.02, "O187": 2.046, "O230": 2.088, "O105": 2.154, "O203": 2.425}, "iao_charge": 1.64, "Zr 3d shift, eV": {"HSE06": -0.01, "r²SCAN": -0.01, "PBEsol": 0.01}, "parts_of_PBEsol's_shift_eV": {"initial_state": -0.18, "final_state": 0.19}}, {"atom": "O42", "place": "2.0 Å into the amorphous ZrO₂ from interface 2", "bonds_angstrom": {"Zr32": 1.978, "Zr1": 2.24, "Zr34": 2.29, "Zr10": 2.448}, "iao_charge": -0.76, "O 1s shift, eV": {"HSE06": 0.26, "r²SCAN": 0.24, "PBEsol": 0.26}, "parts_of_PBEsol's_shift_eV": {"initial_state": 0.22, "final_state": 0.04}}], "with_the_defect": [{"charge": "+2", "net_spin_moment_mu_B": 0, "Fermi levels at which our DFT code's HSE06 has it lowest of the charges that stayed at the defect, in eV over the valence edge of amorphous ZrO₂ where that layer comes nearest, in a gap of 5.06 eV": [0.0, 4.3], "place": "4.1 Å into the amorphous ZrO₂ from interface 2", "new_bonds_angstrom": {"Zr1–O246": 2.23, "Zr19–O234": 2.33, "Zr26–O90": 2.21, "Zr34–O68": 2.46, "Zr37–O219": 2.6}, "broken_bonds_angstrom": {"Zr6–O234": 3.19, "Zr26–O246": 3.72, "Zr28–O90": 3.25, "Zr32–O203": 2.9, "Zr34–O42": 3.55, "Zr34–O214": 2.91}, "atoms_with_a_hole": [{"atom": "Zr1", "which": "2.2 Å from the defect's centre", "place": "4.0 Å into the amorphous ZrO₂ from interface 2", "bonds_angstrom": {"O57": 2.077, "O105": 2.153, "O114": 2.185, "O42": 2.192, "O43": 2.194, "O102": 2.2, "O246": 2.235}, "iao_charge": 1.63, "Zr 3d shift, eV": {"HSE06": 0.56, "r²SCAN": 0.56, "PBEsol": 0.53}, "parts_of_PBEsol's_shift_eV": {"initial_state": 0.58, "final_state": -0.05}, "change_eV": {"HSE06": 0.6, "r²SCAN": 0.58, "PBEsol": 0.55}, "parts_of_PBEsol's_change_eV": {"initial_state": 0.59, "final_state": -0.04}}, {"atom": "O53", "which": "4.5 Å from the defect's centre", "place": "3.6 Å into the amorphous ZrO₂ from interface 1", "bonds_angstrom": {"Zr12": 2.121, "Zr4": 2.171, "Zr27": 2.262}, "bond_angles_degrees": [101, 108, 144], "iao_charge": -0.83, "O 1s shift, eV": {"HSE06": 0.11, "r²SCAN": 0.12, "PBEsol": 0.11}, "parts_of_PBEsol's_shift_eV": {"initial_state": 0.24, "final_state": -0.13}, "change_eV": {"HSE06": 0.4, "r²SCAN": 0.4, "PBEsol": 0.37}, "parts_of_PBEsol's_change_eV": {"initial_state": 0.45, "final_state": -0.08}}, {"atom": "Zr32", "which": "3.6 Å from the defect's centre", "place": "0.8 Å into the amorphous ZrO₂ from interface 2", "bonds_angstrom": {"O108": 2.008, "O42": 2.07, "O187": 2.072, "O105": 2.086, "O230": 2.122}, "iao_charge": 1.71, "Zr 3d shift, eV": {"HSE06": 0.73, "r²SCAN": 0.7, "PBEsol": 0.68}, "parts_of_PBEsol's_shift_eV": {"initial_state": 0.56, "final_state": 0.12}, "change_eV": {"HSE06": 0.74, "r²SCAN": 0.71, "PBEsol": 0.67}, "parts_of_PBEsol's_change_eV": {"initial_state": 0.75, "final_state": -0.08}}, {"atom": "O42", "which": "1.6 Å from the defect's centre", "place": "2.6 Å into the amorphous ZrO₂ from interface 2", "bonds_angstrom": {"Zr32": 2.07, "Zr10": 2.088, "Zr1": 2.192}, "bond_angles_degrees": [99, 117, 143], "iao_charge": -0.79, "O 1s shift, eV": {"HSE06": 0.71, "r²SCAN": 0.69, "PBEsol": 0.66}, "parts_of_PBEsol's_shift_eV": {"initial_state": 0.62, "final_state": 0.04}, "change_eV": {"HSE06": 0.45, "r²SCAN": 0.45, "PBEsol": 0.39}, "parts_of_PBEsol's_change_eV": {"initial_state": 0.41, "final_state": -0.02}}], "near_atoms_angstrom": {"O42": [0.51, -0.03, -1.48], "O246": [0.89, -0.15, 1.49], "Zr1": [1.97, 0.91, -0.15], "O70": [-2.04, -0.8, 0.32], "Zr33": [-1.02, -0.06, 2.0], "Zr10": [-1.27, -1.12, -1.51], "O58": [-1.49, 1.86, 1.48], "O57": [1.04, 2.59, 0.64], "O87": [0.23, -2.68, -1.77], "O222": [-1.73, 2.64, -1.14], "O105": [1.76, 2.16, -1.89], "Zr32": [1.19, 0.72, -3.28], "O198": [-2.57, 0.25, -2.47], "O114": [3.41, -0.22, 1.04], "Zr28": [-0.79, 3.5, 0.32], "O102": [3.35, -0.08, -1.55], "O59": [-1.97, -1.71, 2.68], "O53": [0.62, -0.6, 4.37]}, "PBEsol's initial-state changes of the near atoms' lines, with no hole, eV": {"O42 1s": 0.41, "O246 1s": 0.36, "Zr1 3d": 0.59, "O70 1s": 0.43, "Zr33 3d": 0.15, "Zr10 3d": 0.29, "O58 1s": 0.28, "O57 1s": 0.24, "O87 1s": 0.25, "O222 1s": 0.36, "O105 1s": 0.13, "Zr32 3d": 0.75, "O198 1s": 0.31, "O114 1s": 0.4, "Zr28 3d": 0.21, "O102 1s": 0.32, "O59 1s": 0.27}}, {"charge": "0", "net_spin_moment_mu_B": 0, "Fermi levels at which our DFT code's HSE06 has it lowest of the charges that stayed at the defect, in eV over the valence edge of amorphous ZrO₂ where that layer comes nearest, in a gap of 5.06 eV": [4.31, 5.06], "place": "4.1 Å into the amorphous ZrO₂ from interface 2", "new_bonds_angstrom": {"Zr1–O246": 2.6, "Zr4–O234": 2.27, "Zr19–O215": 2.63, "Zr33–O53": 2.18, "Zr33–O77": 2.74, "Zr34–O68": 2.67}, "broken_bonds_angstrom": {"Zr4–O53": 2.98, "Zr32–O203": 2.91, "Zr34–O42": 3.29}, "atoms_with_a_hole": [{"atom": "Zr1", "which": "2.4 Å from the defect's centre", "place": "3.9 Å into the amorphous ZrO₂ from interface 2", "bonds_angstrom": {"O57": 2.033, "O102": 2.173, "O43": 2.195, "O114": 2.198, "O105": 2.263, "O42": 2.266, "O246": 2.601}, "iao_charge": 1.34, "Zr 3d shift, eV": {"HSE06": -1.63, "r²SCAN": -1.38, "PBEsol": -1.17}, "parts_of_PBEsol's_shift_eV": {"initial_state": -0.51, "final_state": -0.66}, "change_eV": {"HSE06": -1.6, "r²SCAN": -1.35, "PBEsol": -1.15}, "parts_of_PBEsol's_change_eV": {"initial_state": -0.49, "final_state": -0.66}, "size_check_eV": -0.05}, {"atom": "O53", "which": "4.4 Å from the defect's centre", "place": "3.6 Å into the amorphous ZrO₂ from interface 1", "bonds_angstrom": {"Zr27": 2.107, "Zr33": 2.177, "Zr12": 2.235}, "bond_angles_degrees": [102, 106, 136], "iao_charge": -0.82, "O 1s shift, eV": {"HSE06": -0.17, "r²SCAN": -0.17, "PBEsol": -0.16}, "parts_of_PBEsol's_shift_eV": {"initial_state": -0.03, "final_state": -0.13}, "change_eV": {"HSE06": 0.12, "r²SCAN": 0.12, "PBEsol": 0.1}, "parts_of_PBEsol's_change_eV": {"initial_state": 0.18, "final_state": -0.08}, "size_check_eV": 0.01}, {"atom": "Zr32", "which": "3.6 Å from the defect's centre", "place": "0.8 Å into the amorphous ZrO₂ from interface 2", "bonds_angstrom": {"O108": 2.017, "O42": 2.034, "O105": 2.046, "O187": 2.089, "O230": 2.135}, "iao_charge": 1.68, "Zr 3d shift, eV": {"r²SCAN": -0.44, "PBEsol": -0.39}, "parts_of_PBEsol's_shift_eV": {"initial_state": 0.15, "final_state": -0.54}, "change_eV": {"r²SCAN": -0.43, "PBEsol": -0.4}, "parts_of_PBEsol's_change_eV": {"initial_state": 0.33, "final_state": -0.73}, "size_check_eV": -0.02}, {"atom": "O42", "which": "1.7 Å from the defect's centre", "place": "2.6 Å into the amorphous ZrO₂ from interface 2", "bonds_angstrom": {"Zr32": 2.034, "Zr10": 2.09, "Zr1": 2.266}, "bond_angles_degrees": [98, 121, 139], "iao_charge": -0.79, "O 1s shift, eV": {"HSE06": 0.25, "r²SCAN": 0.26, "PBEsol": 0.25}, "parts_of_PBEsol's_shift_eV": {"initial_state": 0.3, "final_state": -0.05}, "change_eV": {"HSE06": -0.01, "r²SCAN": 0.03, "PBEsol": -0.01}, "parts_of_PBEsol's_change_eV": {"initial_state": 0.09, "final_state": -0.1}, "size_check_eV": -0.02}], "near_atoms_angstrom": {"O42": [0.66, -0.14, -1.54], "O70": [-1.84, -0.8, 0.44], "O246": [1.11, -0.76, 1.6], "Zr10": [-1.2, -1.1, -1.42], "Zr1": [2.21, 0.78, -0.18], "Zr33": [-0.65, -0.03, 2.44], "O57": [1.04, 2.29, 0.52], "O58": [-1.3, 1.8, 1.74], "O87": [0.22, -2.75, -1.64], "O222": [-1.69, 2.66, -0.92], "O105": [1.87, 2.13, -1.96], "O198": [-2.44, 0.3, -2.43], "Zr28": [-0.59, 3.45, 0.54], "Zr32": [1.28, 0.69, -3.29], "O59": [-1.81, -1.62, 2.77], "O77": [1.36, 1.7, 3.15], "Zr26": [1.61, -2.95, 1.86], "O53": [0.25, -0.58, 4.35]}, "PBEsol's initial-state changes of the near atoms' lines, with no hole, eV": {"O42 1s": 0.09, "O70 1s": 0.03, "O246 1s": 0.47, "Zr10 3d": -0.05, "Zr1 3d": -0.49, "Zr33 3d": 0.36, "O57 1s": -0.03, "O58 1s": 0.03, "O87 1s": 0.04, "O222 1s": 0.01, "O105 1s": -0.21, "O198 1s": 0.09, "Zr28 3d": -0.04, "Zr32 3d": 0.33, "O59 1s": 0.18, "O77 1s": -0.03, "Zr26 3d": 0.19}}], "agreement_of_the_functionals_on_the_changes": {"margin": 0.1, "all methods": {"on_each_atom's_sign": {"agree": 6, "disagree": 0, "too_close_to_tell": 2}, "on_each_pair's_order": {"agree": 26, "disagree": 0, "too_close_to_tell": 2}}, "PBEsol against r²SCAN": {"on_each_atom's_sign": {"agree": 6, "disagree": 0, "too_close_to_tell": 2}, "on_each_pair's_order": {"agree": 26, "disagree": 0, "too_close_to_tell": 2}, "mean_difference": 0.00125, "mean_absolute_difference_as_percent_of_the_mean_size": 11.1, "mean_absolute_difference_in_changes_between_atoms_as_percent_of_their_mean_size": 10.6}, "HSE06 against r²SCAN": {"on_each_atom's_sign": {"agree": 6, "disagree": 0, "too_close_to_tell": 1}, "on_each_pair's_order": {"agree": 19, "disagree": 0, "too_close_to_tell": 2}, "mean_difference": -0.0343, "mean_absolute_difference_as_percent_of_the_mean_size": 9.3, "mean_absolute_difference_in_changes_between_atoms_as_percent_of_their_mean_size": 12.6}}, "median minutes for one hole on 32 CPUs, with each functional starting from the last one's orbitals": {"PBEsol": 2.6, "r²SCAN": 3.4, "HSE06": 23.7}, "run_times": ["single points of the ground state in VASP, in PBEsol, then r²SCAN, then HSE06, 3 runs (249 to 250 atoms): 2,434 to 2,652 s each on 32 vCPUs (AMD EPYC).", "single points with a core hole in VASP, in PBEsol, then r²SCAN, then HSE06, 21 runs (249 to 250 atoms): 1,340 to 14,922 s each on 32 vCPUs (AMD EPYC, Intel Xeon).", "single points with a core hole and no empty bands in VASP, from PBEsol's ground state, in PBEsol, then r²SCAN (249 atoms): 1,232 s on 32 vCPUs (Intel Xeon)."]}